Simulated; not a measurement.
{"formula": "SrMnSb2", "space_group": "P4/nmm", "property": "phonon-limited electrical resistivity", "method": {"name": "An attempt at harmonic phonons and their coupling to each spin's electrons by linear response in PBEsol, without spin–orbit coupling", "program": "dft", "known_error": "It leaves out magnons and disorder of the spins, and in our tests it gave 0.24 to 0.79 times the measured resistivities of seven magnets that are ordered at 300 K, and Fe's current a polarisation of 21%, against 77% measured in a film (arXiv:2412.20531)."}, "notes": ["The second relaxation and the linear response have no dispersion forces.", "It's in PBEsol since we don't run r²SCAN's linear response on magnets.", "The remaining notes are on the crystal's structure and ground state.", "r²SCAN+rVV10 can give a metal moments that are too large, or that the real one lacks, and can choose the wrong order."], "structure": {"origin_choice": 2, "cell": {"a": 4.391, "c": 11.572}, "sites": [["Sr", "2c", 0.25, 0.25, 0.2734], ["Mn", "2a", 0.75, 0.25, 0], ["Sb", "2b", 0.75, 0.25, 0.5], ["Sb", "2c", 0.25, 0.25, 0.8567]], "relaxed_in": "r²SCAN+rVV10", "starting_structure": "a calculated one from the Materials Project"}, "values": {"resistivity_300K_microohm_cm": null}, "ground_state": {"method": "r²SCAN+rVV10", "program": "dft", "energy_above_hull_meV_per_atom": 0, "magnetic_order": "antiferromagnetic"}, "notes_on_the_results": {"notes": ["No value is given. In PBEsol it has an imaginary harmonic phonon, of 11.8i meV at Γ. In this magnetic order the crystal may distort, or be held by its atoms' own motion, or the functional may be wrong. Over the two modes of that frequency, Sb has 99% of the atoms' mean square displacement. That displacement is 100% in the plane of a and b. Of the mean square motion between Sb and its nearest neighbours (Sb and Mn), 50% is along the bonds and the rest across them. The run stops at the first phonon past about 2.5i meV, so any that it hadn't reached may be more strongly imaginary. For the linear response, the crystal was first relaxed again in PBEsol, where its volume is 5.7% smaller. The moments within its atoms' spheres are 15% below the ground state's."]}, "run_times": {"this_property": ["PBEsol single point, 2 runs (8 atoms, spin-polarised): 13 s (50 k-points) and 24 s (384 k-points) on 4 vCPUs.", "PBEsol relaxation (8 atoms, 196 k-points, spin-polarised, 6 steps): 10 s on 16 vCPUs (AMD EPYC).", "PBEsol DFPT electron–phonon coupling with its ground state and Boltzmann resistivity, stopped early after an imaginary phonon (8 atoms, 243 k-points, 9-point q-mesh, spin-polarised): 2.5 min on 60 vCPUs (Intel Xeon).", "Together these used 2.6 vCPU-hours."]}}